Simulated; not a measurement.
{"formula": "YbS", "space_group": "Fm-3m", "property": "the optical frequencies, with the atoms that move in each", "method": {"name": "lattice dynamics at Γ, starting from the crystal as relaxed in HSE06", "program": "our DFT code", "run_in": "HSE06", "as_run": ["Our DFT code calculated the vibrations at Γ by perturbation theory in HSE06, for the relaxed crystal."], "in_general": "The harmonic frequencies at the zone centre of the primitive cell are calculated in the ground state's own method and magnetic order, for a metal or an insulator. They leave out the longitudinal shift, anharmonicity and the rest of the zone, so they can't show that a crystal is stable. Against 15 or more crystals' measurements, r²SCAN's and HSE06's highest frequency was typically 2 or 3% off, more if soft. Our DFT code gives the force constants, or VASP the forces on displaced atoms, from which our own scripts take them. The scripts impose the crystal's symmetry and the acoustic sum rule, and find the modes."}, "notes": ["Our DFT code calculated the vibrations at Γ by perturbation theory in HSE06, for the relaxed crystal."], "values": {"lowest_optical_vibration_at_Γ_in_cm⁻¹": 185, "highest_vibration_at_Γ_without_the_longitudinal_shift_in_cm⁻¹": 185}, "structure": {"cell": {"a": 5.708}, "sites": [["Yb", "4a", 0, 0, 0], ["S", "4b", 0.5, 0.5, 0.5]], "relaxed_in": "HSE06", "starting_structure": "a measured one from the Crystallography Open Database"}, "notes_on_the_results": {"notes": ["Optical vibrations at Γ in cm⁻¹: 185 (×3). Its kinetic energy is 84% S and 16% Yb.", "Each element's frequency in cm⁻¹, if one of its atoms moved in every primitive cell, all in step, with the other atoms held, as a root mean square over sites and directions: Yb 73 and S 170. The root mean square of all the frequencies at Γ, with the three acoustic ones as zero, is 131 cm⁻¹."]}, "run_times": {"this_calculation": ["Our DFT code, HSE06 DFPT Γ-point phonons with their ground state (2 atoms, 9×9×9 k-mesh): 77 s on 16 vCPUs (AMD EPYC)."]}}